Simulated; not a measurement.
{"formula": "Mo2C", "space_group": "Pbcn", "property": "relaxed structure and ground state", "method": {"name": "r²SCANh", "program": "dft", "in_general": "The crystal is relaxed with density functional theory in a plane-wave PAW code, using r²SCANh, a hybrid of r²SCAN with a tenth of exact exchange, with spin. DFT starts from a learned potential's guess (PET-MAD or PET-OMat) where that lies near the starting structure, and from the starting structure too where the guess goes far. A few collinear magnetic orders are tried wherever a moment survives, and the relaxation keeps the starting symmetry unless such an order lowers it. All this is at 0 K, for perfectly ordered crystals, without zero-point energy, spin–orbit coupling, a Hubbard U or long-range dispersion forces. Here r²SCAN relaxes each crystal first and searches its magnetic orders. r²SCANh then relaxes it again on a coarser k-mesh, and its energy is corrected to the usual mesh by the change that r²SCAN shows between the two. That leaves an error of about 2 meV per atom in an insulator, and up to 20 in a metal. Where both functionals give a crystal no moments and a gap of over 0.15 eV, and r²SCAN shows that the coarser mesh displaces its structure, that is corrected in the same way."}, "notes": ["r²SCANh began from r²SCAN's result, and ran on a coarser k-mesh. Its energy is corrected to the usual mesh by the change that r²SCAN shows between the two, which in a metal leaves it uncertain by 5 to 20 meV per atom."], "values": {"volume_Å3_per_atom": 12.28, "density_g_per_cm3": 9.19, "formation_energy_eV_per_atom": -0.121, "band_gap_eV": 0.0, "magnetic_order": "none"}, "structure": {"cell": {"a": 4.711, "b": 6.022, "c": 5.195}, "sites": [["Mo", "8d", 0.2446, 0.1221, 0.0771], ["C", "4c", 0, 0.3784, 0.25]], "relaxed_in": "r²SCANh", "starting_structure": "a calculated one from the Materials Project", "before_relaxation": {"space_group": "Pbcn", "cell": {"a": 4.729, "b": 6.053, "c": 5.21}, "sites": [["Mo", "8d", 0.2455, 0.122, 0.0795], ["C", "4c", 0, 0.3775, 0.25]]}}, "notes_on_the_results": {"notes": ["Relaxed Mo₂C: space group Pbcn, 12 atoms in the primitive cell, 12.28 Å³ per atom, 9.19 g/cm³", "Neighbours: Mo has 3 C (1 at 2.08, 1 at 2.10 and 1 at 2.13 Å) and 12 Mo at 2.85 to 3.02 Å. C has 6 Mo (2 at 2.08, 2 at 2.10 and 2 at 2.13 Å) [CMo₆ octahedron].", "Formation energy: −0.121 eV per atom, from bcc Mo (space group Im-3m) and graphite (space group P6_3/mmc).", "Magnetism: no moments. No lower state with moments came from a search in r²SCAN, or from a start with high spins in r²SCANh.", "r²SCAN had relaxed the crystal to 12.41 Å³ per atom.", "Band gap (r²SCANh): none, so it is a metal."]}, "run_times": {"this_calculation": ["r²SCAN single point, 7 runs (12 atoms): from 7 s (72 k-points) to 19 s (588 k-points) on 4 vCPUs, summing to 89 s.", "r²SCAN relaxation (12 atoms, 252 k-points, 6 steps): 16 s on 4 vCPUs (AMD EPYC).", "r²SCAN relaxation (12 atoms, 588 k-points, 4 steps): 8 s on 16 vCPUs (AMD EPYC).", "r²SCANh single point, 3 runs (12 atoms, 72 k-points): from 44 s to 2.5 min (spin-polarised) on 16 vCPUs, summing to 5.5 min.", "r²SCANh relaxation (12 atoms, 72 k-points, 10 steps): 5.8 min on 16 vCPUs (AMD EPYC).", "Together these used 3.2 vCPU-hours."]}}